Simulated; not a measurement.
{"formula": "Ta1.5Ti0.5AlC", "space_group": "P6_3/mmc", "property": "random alloy", "of": {"alloy": "(Ta1-xTix)2AlC", "x": 0.25}, "method": {"name": "r²SCAN on a special quasirandom cell of 64 atoms, at 0 K and without the entropy of mixing", "program": "The DFT code, and icet 4.0 for the arrangement", "known_error": "We have no test on such alloys, and in our tests on eight alloys of two metals, the mixing energy missed the measured or fitted one by 17 meV per atom on average, and by 48 in Cu–Au."}, "notes": ["Neither end member was found to have moments, and the cell was calculated without spin.", "The distances are means over each shared site's 3 nearest atoms."], "structure": {"cell": {"a": 3.066, "c": 13.892}, "sites": [[{"Ta": 0.75, "Ti": 0.25}, "4f", "1/3", "2/3", 0.5889], ["Al", "2c", "1/3", "2/3", 0.25], ["C", "2a", 0, 0, 0]], "relaxed_in": "r²SCAN", "starting_structure": "one between the relaxed Ta2AlC and Ti2AlC, both begun in the structure of Ta2AlC, which is a calculated one from the Materials Project"}, "values": {"mixing_energy_meV_per_atom": -30.0, "interaction_parameter_eV_per_shared_site": -0.32, "formation_energy_eV_per_atom": -0.673, "density_g_per_cm3": 9.82, "volume_Å3_per_atom": 14.13, "volume_above_vegards_law_percent": -0.2, "mean_nearest_neighbour_distances_Å": {"Ta–C": 2.17, "Ti–C": 2.13}}, "ground_state": {"method": "r²SCAN", "program": "dft", "energy_above_hull_meV_per_atom": 1}, "notes_on_the_results": {"notes": ["Among measured and predicted phases the hull is of Ti2Ta4Al3C3 (C2/c), Ta2C (P-3m1), TiTa2AlC2 (P6_3/mmc) and TaAl3 (I4/mmm), and lies 31 meV per atom below the end members in this structure, from which the mixing energy is taken.", "The mixing energy takes the end members on the cell's own k-points, and would be −29.9 meV per atom with them on their usual meshes. In our tests on small cells of metals, the k-points left errors of up to 4 meV per atom in the mixing energy.", "The structure is the supercell's average, in Ta2AlC's symmetry, and the atoms lie up to 0.05 Å from its sites. A learned potential took the relaxation's first steps, and DFT finished it.", "The formation energy is relative to bcc Ta, ω-Ti (lower in r²SCAN than its usual form), fcc Al and graphite."]}, "run_times": {"this_property": ["r²SCAN single point, 5 runs (8 atoms): from 3 s (128 k-points, spin-polarised) to 11 s (432 k-points, spin-polarised, light settings) on 4 vCPUs, summing to 29 s.", "r²SCAN relaxation, 2 runs (8 atoms): 10 s (432 k-points, 5 steps) and 12 s (1,024 k-points, 4 steps) on 4 vCPUs.", "r²SCAN single point with band energies (8 atoms, 507 k-points, bands at 164 k-points): 13 s on 4 vCPUs (Intel Xeon 6975P-C).", "r²SCAN single point with density of states (8 atoms, 300 k-points, 2,400-point k-mesh for the density of states): 21 s on 4 vCPUs (Intel Xeon).", "r²SCAN+SOC single point with density of states (8 atoms, 300 k-points, 2,400-point k-mesh for the density of states): 10 s on 16 vCPUs (AMD EPYC).", "The learned potential PET-MAD, first guess at the structure, which DFT may not use (8 atoms): 12 s on 4 vCPUs (AMD EPYC).", "r²SCAN single point, 5 runs (8 atoms): from 6 s (432 k-points, light settings) to 12 s (1,024 k-points) on 4 vCPUs (Intel Xeon), summing to 48 s.", "r²SCAN single point, 3 runs: from 21 s (8 atoms, 864 k-points) to 4.3 min (64 atoms, 108 k-points) on 16 vCPUs (Intel Xeon), summing to 5.2 min.", "r²SCAN relaxation (8 atoms, 432 k-points, 5 steps): 11 s on 4 vCPUs (Intel Xeon).", "r²SCAN relaxation (64 atoms, 60 k-points, 5 steps): 3.3 min on 16 vCPUs (Intel Xeon).", "r²SCAN single point with band energies (8 atoms, 507 k-points, bands at 164 k-points): 15 s on 4 vCPUs (Intel Xeon).", "The learned potential PET-MAD, relaxations of the shaken end members, with the choice of their supercell (64 atoms): 26 s on 4 vCPUs (AMD EPYC).", "icet and the learned potential PET-MAD, search for a special quasirandom structure, and its relaxation to start DFT from (64 atoms): 31 s on 4 vCPUs (AMD EPYC).", "Together these used 2.6 vCPU-hours.", "Of these, the runs added for a random alloy's supercell (methods run: r²SCAN, a learned potential) used 2.5 vCPU-hours.", "A calculation may also rest on runs that weren't added for it.", "Its runs, timed or not, include those on its pure end members."]}}